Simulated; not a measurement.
{"step": "CH3* → CH2* + H*", "face": "Mo(111)", "about": "Part of a network of reactions for the thermal atomic layer deposition of Mo on itself. The slab was cut from the crystal at rev-vdW-DF2's lattice (a = 3.149 Å), and is 9.7 Å thick, with its lowest 50% of atoms held. In rev-vdW-DF2 its surface energy is 8% above that of the lowest face that was tried, (110). In rev-vdW-DF2's tests of this slab with Cl, CO and an adatom, a finer k-mesh than the energies' moved an energy of adsorption by up to 0.03 eV (1.5%), a wider cell (where the site was the same) by 0.010 eV (0.6%), and more held layers by 0.06 eV (3.7%), where the percentages are of those energies' mean size.", "method": "Plane-wave PAW DFT in our DFT code. rev-vdW-DF2 made the structures and vibrations, from starts that learned potentials proposed, and r²SCAN+rVV10, optB88-vdW and RPBE are single points on those structures. optB88-vdW is close kin to rev-vdW-DF2, so their agreement shows little, and RPBE has no dispersion, so it binds large fragments too weakly. A star marks what is adsorbed. Each fragment is alone in its cell on a clean face, where a film that grows is crowded and rough. Energies are electronic, with no zero-point energy unless they say so. The slab is Mo84, with its lowest 42 atoms held, in a cell of 1.20 nm² by 25 Å, with a dipole correction. Its k-mesh is 2×2 shifted for structures and 3×3 shifted for energies, which are extrapolated from a Gaussian smearing of 0.2 eV. Each energy had a search for lower electronic states. rev-vdW-DF2's also tested for a magnet, and the other methods have spin only where it found one. Wavenumbers are with the slab held still, so by the reduced mass the stretch of a bond to one of its atoms is too low, by up to about half where that atom is much the lighter. Reactants and products are each at their lowest found, and apart, from runs that aren't among those timed here. Atoms count as bonded within 1.22 times the sum of their covalent radii plus 0.1 Å, and hollows of different stacking aren't told apart.", "search": "The learned potential PET-MAD began 18 scans and 40 guesses with the bonds half made, and refined the lowest, which it also tried at 24 other places. Another learned potential climbed from 32 copies of the lowest tops. DFT tried 2 of the lowest paths, and a lower one may exist. Moves between sites and conformers are taken to be faster than the step. One calculator jumped between all these structures, which is the likely cause of any warning on its trajectory's energy.", "known_errors": ["Against 15 barriers of small molecules on Ru, Rh, Ir and NiAl, derived from measurements (three are those of functionals that match molecular beams, one of them RPBE), the mean absolute error was 0.41 eV (46% of the mean size) in rev-vdW-DF2, 0.50 (55%) in r²SCAN+rVV10, 0.35 (39%) in optB88-vdW and 0.16 (18%) in RPBE. On average rev-vdW-DF2 put the 7 from the gas 0.56 eV (77%) too low, the 5 splittings on the surface 0.29 eV (31%) too low and the 3 recombinations 0.28 eV (22%) too high. In rev-vdW-DF2, 29 differences between them of over 0.2 eV (0.87 on average) were 58% off, and 86% had the right sign. So rev-vdW-DF2 missed our pass mark (0.2 eV and 25%, with differences under 50% off and 85% right in sign). RPBE met it. Trends between faces are barely tested. No measured case had a halogen, a precursor or a large ligand, or was on Mo or a silicide.", "A random 162 steps were searched again on PET-MAD alone, about three times as hard and from another seed. In rev-vdW-DF2 its top was over 0.1 eV lower (about 14% of a typical barrier) in 24, and that much higher in 11. Only 10 of the lower ones were converged saddles that lead to the products, and those were at most 0.5 eV lower.", "As a test of the program alone, VASP made r²SCAN+rVV10 single points on the same structures for 1099 steps of smaller fragments without spin. Its barriers differed from our DFT code's by a mean 0.004 eV (0.6% of their mean size), and by at most 0.03."], "outcome": "The top is a saddle that was converged on DFT's forces, with a negative curvature along its mode. DFT relaxations from its two sides gave the structures before and after it. Those could stop at 0.05 eV/Å, so either may be a shelf and no true minimum.", "top_above_the_reactants_eV": {"rev-vdW-DF2": 0.7, "r²SCAN+rVV10": 0.77, "optB88-vdW": 0.77, "RPBE": 0.77, "range": "0.07 eV, 9% of their mean size (0.07 eV without RPBE)"}, "reaction_energy_eV": {"rev-vdW-DF2": -0.08, "r²SCAN+rVV10": -0.08, "optB88-vdW": -0.07, "RPBE": -0.05, "range": "0.03 eV, of values near zero (0.01 eV without RPBE)", "signs": "agree"}, "rates": {"about": "By transition-state theory, at kT/h over the highest in free energy of the top and the two sides, with no tunnelling, diffusion or count of equivalent paths. Where two fragments meet, a constant is per site, and is to be multiplied by both coverages. The adsorbate's atoms vibrate harmonically on a rigid slab, with imaginary modes and those under 50 cm⁻¹ raised to that, which understates the entropy of what is loosely bound.", "°C": [200, 300, 400], "forward": {"rev-vdW-DF2_zero_point_change_to_the_top_eV": -0.15, "rev-vdW-DF2_prefactor_over_the_top_at_300_°C_per_s": "4.2e+12", "log10_rate_constant_per_s": {"rev-vdW-DF2": [6.7, 7.8, 8.6], "r²SCAN+rVV10": [6.0, 7.2, 8.1], "optB88-vdW": [6.0, 7.2, 8.0], "RPBE": [6.0, 7.2, 8.0], "range": [0.7, 0.6, 0.6], "range_without_RPBE": [0.7, 0.6, 0.6]}}, "backward": {"rev-vdW-DF2_zero_point_change_to_the_top_eV": -0.01, "rev-vdW-DF2_prefactor_over_the_top_at_300_°C_per_s": "4.5e+12", "log10_rate_constant_per_s": {"rev-vdW-DF2": [4.5, 5.9, 6.9], "r²SCAN+rVV10": [3.8, 5.3, 6.4], "optB88-vdW": [3.9, 5.4, 6.5], "RPBE": [4.0, 5.5, 6.6], "range": [0.7, 0.6, 0.5], "range_without_RPBE": [0.7, 0.6, 0.5]}}}, "in_rev-vdW-DF2": {"apart": {"CH3*": "C to 3 Mo", "CH2*": "C to 3 Mo", "H*": "H to 2 Mo"}, "along_the_path": {"before": {"eV_against_the_top_on_the_structures_mesh": -0.69, "parting_C1–H4_Å": 1.13, "bonded": "C to 3 Mo"}, "top": {"eV_against_the_top_on_the_structures_mesh": 0.0, "parting_C1–H4_Å": 1.61, "bonded": "C to 3 Mo; H to 1 Mo"}, "after": {"eV_against_the_top_on_the_structures_mesh": -0.82, "parting_C1–H4_Å": 2.96, "bonded": "C to 3 Mo; H to 2 Mo"}}, "at_the_top": {"bonds_to_the_slab_Å": {"C1–Mo(s)": [2.21, 2.31, 2.53], "H4–Mo(s)": [1.85]}, "own_bonds_Å": {"C1–H2": 1.13, "C1–H3": 1.11}, "bader_charge_e": -0.82, "bader_charges_e": {"C1": -0.63, "H2": -0.04, "H3": 0.02, "H4": -0.17}, "work_function_eV": {"clean": 4.27, "with_it": 4.17}, "d_band_centre_of_the_bonded_atoms_when_clean_eV": -0.13, "largest_move_of_a_slab_atom_Å": 0.16, "wavenumbers_cm-1": "1141i 202 267 433 476 550 757 923 1296 1486 2634 2883", "structure_Å": "C1 0.00 0.00 1.19; H2 0.66 -0.86 1.50; H3 -0.47 0.35 2.13; H4 1.46 0.61 0.91; Mo(s) -1.20 0.09 -0.67; Mo(s) -0.30 -2.24 0.06; Mo(s) 0.52 1.95 0.06"}}, "run_times": ["a search for a fragment's poses with the learned potential PET-MAD (88 atoms): 76 s on 16 vCPUs (AMD EPYC).", "a search for a step's saddles with the learned potential PET-MAD (88 atoms): 727 s on 16 vCPUs (Intel Xeon).", "rev-vdW-DF2 search for a saddle and its ends in our DFT code, with the learned potential PET-MAD choosing the steps (88 atoms): 847 s on 16 vCPUs (AMD EPYC).", "rev-vdW-DF2 relaxation of a slab in our DFT code (84 atoms): 71 s on 16 vCPUs (Intel Xeon).", "rev-vdW-DF2 single point on a slab in our DFT code, with a search for lower electronic states, 3 runs (84 to 88 atoms): 55 to 929 s each on 16 vCPUs (AMD EPYC, Intel Xeon).", "r²SCAN+rVV10 single point on a slab in our DFT code, with a search for lower electronic states, 2 runs (84 to 88 atoms): 183 to 207 s each on 16 vCPUs (AMD EPYC).", "optB88-vdW single point on a slab in our DFT code, with a search for lower electronic states, 2 runs (84 to 88 atoms): 81 to 121 s each on 16 vCPUs (Intel Xeon).", "RPBE single point on a slab in our DFT code, with a search for lower electronic states, 2 runs (84 to 88 atoms): 89 to 168 s each on 16 vCPUs (AMD EPYC, Intel Xeon).", "searches for saddles and their ends with a learned potential, and not DFT (88 atoms): 19 s on one shared H100.", "rev-vdW-DF2 force constants of an adsorbate by finite differences in our DFT code (88 atoms): 551 s on 16 vCPUs (AMD EPYC)."]}